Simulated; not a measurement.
{"formula": "KCeCuTe3", "space_group": "Cmcm", "property": "spin–orbit splittings at the band edges", "method": {"name": "r²SCAN with spin–orbit coupling", "program": "dft", "known_error": "In our tests on 11 semiconductors with no atom heavier than tellurium, r²SCAN's split-off energies were typically 5% under the measured ones (in Carrier and Wei, arXiv:cond-mat/0403409), while its gaps are usually too narrow, and its spin splittings have had only one test against measurement (Sakano et al., arXiv:1205.3005)."}, "notes": ["The bands, and so the gap, were made self-consistent with spin–orbit coupling, with no atom moved.", "The crystal has an inversion, which with time reversal keeps every level twofold, so no band's spins are split.", "Coordinates of k are in the reciprocal axes of the conventional cell.", "The remaining notes are on the crystal's structure and ground state.", "r²SCAN leaves the 4f electron of trivalent Ce at the Fermi level, which can make an insulator a metal. A partly filled 4f shell has several states in r²SCAN, and a calculation can end in one that is up to 0.1 eV per atom above the lowest.", "r²SCAN+rVV10 puts Cu's and Ag's filled d levels too high, so such a compound's gap is typically 0.6 to 1.1 eV too narrow, and can close."], "caution": "Some of these results are doubtful; see the notes after them.", "structure": {"cell": {"a": 4.361, "b": 15.228, "c": 11.458}, "sites": [["K", "4c", 0, 0.2529, 0.25], ["Ce", "4a", 0, 0, 0], ["Cu", "4c", 0, 0.5325, 0.25], ["Te", "4c", 0, 0.9318, 0.25], ["Te", "8f", 0, 0.3667, 0.566]], "relaxed_in": "r²SCAN+rVV10", "starting_structure": "a guess, made by putting other elements into another crystal's structure, and relaxing or resizing it with learned potentials"}, "values": {"r²SCAN_gap_without_the_coupling_eV": 0.56, "r²SCAN_gap_with_the_coupling_eV": 0.46, "valence_top_at": "Γ", "conduction_bottom_at": "zone-boundary point k = (0.5, 0.5, 0)", "valence_spin_splitting_meV": 0, "valence_spin_splitting_coefficient_α_eV_Å": 0, "conduction_spin_splitting_meV": 0, "conduction_spin_splitting_coefficient_α_eV_Å": 0}, "ground_state": {"method": "r²SCAN+rVV10", "program": "dft", "energy_above_hull_meV_per_atom": 18, "magnetic_order": "none"}, "notes_on_the_results": {"notes": ["Without the coupling, the valence edge at Γ has three levels within 165 meV. With it, the second pair of levels there lies 117 meV lower than the first, and the third 339 meV lower. The closest fit to one threefold level has a split-off energy of 254 meV. That doesn't count as a value, since without the coupling another level lies only 232 meV beyond them, and may be among those pairs.", "Without the coupling, the conduction edge isn't a threefold level that lies clear of the other bands, so it gets no split-off energy.", "The remaining notes are on the crystal's structure and ground state.", "Its Ce comes out tetravalent, with no moment, which is doubtful in a compound without N, O, F or Cl: in our tests Ce was trivalent in all 30 such compounds that had a gap and a measured structure, though most of their formulas ask for that. So the real crystal, if it exists, may have moments on Ce, and then a narrower gap or none, whatever the method's usual error."]}, "run_times": {"this_property": ["r²SCAN single point, 2 runs (12 atoms): 9 s (24 k-points) and 12 s (120 k-points) on 4 vCPUs.", "r²SCAN single point with band energies (12 atoms, 81 k-points, bands at 82 k-points): 22 s on 16 vCPUs (Intel Xeon).", "r²SCAN single point with band energies (12 atoms, 81 k-points, bands at 17 k-points): 16 s on 4 vCPUs (Intel Xeon).", "r²SCAN+SOC single point with band energies (12 atoms, 48 k-points, with a search for the band edges over many further k-points): 31 s on 16 vCPUs (Intel Xeon).", "Together these used 17 vCPU-minutes."]}}